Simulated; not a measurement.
{"formula": "Nd2Tc2O7", "space_group": "Fd-3m", "property": "electronic permittivity and Born charges", "method": {"name": "HSE06 perturbation theory, with the ions held, on the structure from r²SCAN, in its magnetic order and averaged over that order's domains", "program": "our DFT code", "known_error": "In our tests of HSE06 on 15 magnetic insulators, beside four in which it gave no value or didn't finish, the electronic permittivity was typically 6% from the measured one, and no crystal's mean error was much over 10%, except in two compounds of Eu, whose values were 20 and 51% too high, but no tested crystal had 4f in the core or had a moment on a 4d or 5d metal."}, "notes": ["The indices and the reflectance, at normal incidence, hold well below the gap and above the vibrations, and the polarisability is by Clausius and Mossotti's relation.", "Tensors have x along a and y in the plane of a and b, and a Born tensor is that of the atom at its site's listed position, with a row for each direction of the field. An element's sites are numbered in the structure's order.", "The structure's stability wasn't tested in HSE06.", "The remaining notes are on the crystal's structure and ground state.", "Nd is calculated as trivalent, with its 4f electrons held in the core, so their moment and levels are left out. Its PAW file is pslibrary's, regenerated with an added f projector that was set by agreement with VASP.", "r²SCAN can choose the wrong magnetic order, or give one to a crystal that really has none."], "caution": "Some of these results are doubtful; see the notes after them.", "structure": {"origin_choice": 2, "cell": {"a": 10.449}, "sites": [["Nd", "16c", 0, 0, 0], ["Tc", "16d", 0.5, 0.5, 0.5], ["O", "8a", 0.125, 0.125, 0.125], ["O", "48f", 0.42, 0.125, 0.125]], "relaxed_in": "r²SCAN", "starting_structure": "a calculated one from the Materials Project"}, "values": {"electronic_permittivity": 5.35, "refractive_index": 2.31, "principal_refractive_indices": [2.313, 2.313, 2.313], "birefringence": 0.0, "reflectance_below_the_gap": 0.157, "electronic_polarisability_Å3_per_formula_unit": 20.2, "electronic_permittivity_tensor": [[5.35, 0, 0], [0, 5.35, 0], [0, 0, 5.35]], "born_charges_e": [{"site": "Nd", "mean": 4.09, "tensor": [[4.09, 0.1, 0.1], [0.1, 4.09, 0.1], [0.1, 0.1, 4.09]]}, {"site": "Tc", "mean": 5.34, "tensor": [[5.34, -0.27, -0.27], [-0.27, 5.34, -0.27], [-0.27, -0.27, 5.34]]}, {"site": "O1", "mean": -2.8}, {"site": "O2", "mean": -2.67, "tensor": [[-2.1, 0, 0], [0, -2.96, -1.37], [0, -1.37, -2.96]]}]}, "ground_state": {"method": "r²SCAN", "program": "our DFT code", "energy_above_hull_meV_per_atom": 0, "magnetic_order_without_4f_moments": "antiferromagnetic"}, "notes_on_the_results": {"notes": ["The field's k-mesh was a little too coarse. So HSE06's response is corrected by half of the change that PBEsol+U shows from that mesh to a converged one, since HSE06's electronic permittivity changed by about that share in our tests. Uncorrected, the mean electronic permittivity is 5.27.", "Where the gap without exact exchange is narrow or closed, as it is here, HSE06's electronic permittivity can be far off.", "The remaining notes are on the crystal's structure and ground state.", "In its magnetic order, a distortion shifts atoms by up to 0.03 Å, which is averaged out in the structure that is given.", "Without a U, the gap in r²SCAN of a compound with moments on an open d shell can be several times too narrow."]}, "run_times": {"this_property": ["Our DFT code, HSE06 single point (44 atoms, 8 k-points, spin-polarised): 5.0 min on 16 vCPUs (AMD EPYC).", "Our DFT code, HSE06 DFPT permittivity and Born charges with their ground state (44 atoms, 8 k-points, spin-polarised): 52 min on 32 vCPUs (Intel Xeon).", "Our DFT code, PBEsol+U single point (44 atoms, 3×3×3 k-mesh, spin-polarised): 51 s on 4 vCPUs (AMD EPYC).", "Our DFT code, PBEsol+U single point (44 atoms, 64 k-points, spin-polarised): 47 s on 16 vCPUs (Intel Xeon).", "Our DFT code, PBEsol+U single point with band energies, 2 runs (44 atoms, 64 k-points, spin-polarised): 80 s (bands at 6 k-points) and 3.3 min (bands at 29 k-points) on 16 vCPUs (Intel Xeon).", "Our DFT code, PBEsol+U DFPT permittivity and Born charges with their ground state (44 atoms, 8 k-points, spin-polarised): 5.6 min on 16 vCPUs (Intel Xeon).", "Our DFT code, PBEsol+U DFPT permittivity and Born charges with their ground state (44 atoms, 36 k-points, 144-point k-mesh for the field's response in a reduced basis, spin-polarised): 16 min on 32 vCPUs (Intel Xeon).", "Together these used 41 vCPU-hours."]}}